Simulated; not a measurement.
{"formula": "Ca3BN3", "space_group": "P4/mmm", "property": "point defect", "of": {"defect": "interstitial B"}, "method": {"name": "r²SCAN supercell at one k-point, searched from several starting structures in PBEsol, relaxed in VASP, given its energies by single points in our DFT code, corrected for its size, and set against HSE06's band edges", "program": "VASP 6.6.1 for the supercells' structures, with our DFT code for their energies, our DFT code for the band edges and the permittivity, and pydefect 0.10.1 for the correction", "known_error": "This sort of defect wasn't checked systematically, but donors' levels deeper than 0.1 eV were 0.4 eV from measured ones on average, and anion vacancies' 0.6 eV; formation energies were 0.5 eV off for Schottky and Frenkel pairs, nearly all in halides, and a like calculation of neutral oxygen vacancies was 0.8 eV off. All those tests but the oxygen vacancies' had VASP's energies for the supercells, and not our DFT code's. The cells weren't relaxed again in our DFT code, which would usually change the energies only slightly. A capture's relaxation and emission peak are more sensitive to that."}, "caution": "Some of these results are doubtful; see the notes after them.", "structure": {"cell": {"a": 3.548, "c": 8.108}, "sites": [["Ca", "1a", 0, 0, 0], ["Ca", "2h", 0.5, 0.5, 0.2771], ["B", "1b", 0, 0, 0.5], ["N", "1c", 0.5, 0.5, 0], ["N", "2g", 0, 0, 0.334]], "relaxed_in": "r²SCAN", "starting_structure": "a measured one from the Crystallography Open Database"}, "values": {"host_band_gap_eV": 1.33, "stable_charges": [3, 1], "further_charges_may_be_stable": true, "transition_levels": [{"charges": "+3/+1", "above_valence_band_eV": null, "below_conduction_band_eV": null}], "formation_energy_with_fermi_level_at_valence_band_top_eV": {"+3": -1.43, "+2": -0.28, "+1": null}, "formation_energy_with_fermi_level_in_mid_gap_eV": 0.56, "growth_for_these_energies": {"favours_the_defect": "most", "chemical_potentials_from_elements_at_0_K_eV": {"B": -0.61}, "in_equilibrium_with": ["elemental Ca", "solid Ca₃B₂N₄ from the Materials Project"]}, "opposite_growth": {"chemical_potentials_from_elements_at_0_K_eV": {"B": -3.09}, "in_equilibrium_with": ["N₂ gas at 1000 K and 1 bar", "solid Ca₃N₂ from the Materials Project"], "adds_to_formation_energy_eV": 2.47}}, "ground_state": {"method": "r²SCAN", "program": "our DFT code", "energy_above_hull_meV_per_atom": 0, "magnetic_order": "none"}, "notes_on_the_results": {"notes": ["Charges from +3 to +1 were calculated, in a supercell of 56 atoms whose images lie 10.0 Å apart. There, at one mean-value k-point, away from Γ, VASP relaxed about 21 defect structures with PBEsol, and then, with r²SCAN, the best at each charge that the defect held. A relaxation stops, often at its first step in the second functional, once it is predicted to gain under 4 meV more in the first or 8 meV in the second, and that gain is counted. One that runs out of steps may have up to 50 meV left. The size correction (after Kumagai and Oba) uses a static permittivity of 14.7 to 16.2 by axis.", "Aligned by the mean electrostatic potential, HSE06's valence-band top lies 0.38 eV below r²SCAN's, and its conduction-band bottom 0.08 eV above r²SCAN's, whose gap is 0.87 eV with the supercell's settings. Unless it is said below, a deep level stays put while those edges move, so its depth changes by that edge's shift.", "The formation energies and levels are from single points in our DFT code with r²SCAN, at the same k-point, on the structures that VASP relaxed: the perfect cell's and the defect's at charges of +3, +2 and +1. The elements' energies are our DFT code's too, as the chemical potentials are. The structures, the spins, the orbitals that decide which states count, the band masses and the relaxation that follows a capture are VASP's. So are r²SCAN's own gap and band edges above.", "A charge between +3 and +1 may be stable too.", "At a charge of +3, it has 2 N at 1.34 Å. At a charge of +1, it has 2 N at 1.34 Å.", "From its element at 0 K, whatever else that would form, it costs 0.61 eV less.", "No run was made at a negative charge, since the search stops where PBEsol shows no level of the defect's own for more electrons, so such a state isn't ruled out.", "No charge more negative than +1 was calculated. The defect may rearrange again to take more carriers, so which of those are stable isn't known.", "These numbers aren't settled, and are only for information. With the Fermi level at the valence-band top, the formation energy came out at 2.13 eV at a charge of 0. Counted from the valence-band top, the runs put the level (+1/0) at 1.30 eV.", "N₂ is taken as no richer than at 1000 K and 1 bar, and all else is at 0 K. With the Fermi level near enough to the valence-band top its energy may be below zero, and if so it would form until it had pushed the Fermi level back.", "The size correction reaches 1.6 eV, so the energy at a charge of +3 is less sure. Each charge's spin was chosen at a k-point that splits degenerate levels, and in PBEsol unless another came close there, so a higher one may be the true one. Only its likeliest places were calculated, so a lower one may have been missed. Only the nearest neighbours are listed, so longer bonds may be left out.", "The search started with this B in the crystal's open spaces, in a bond, and sharing a site with an atom of each element, though the outermost charges may have begun only in the open spaces. Where that left a charge with several likely forms, r²SCAN relaxed each, and chose among them. A lower form that none of the starts leads to isn't ruled out.", "At one or more charges, the potentials at the distant atoms, on which the correction for the supercell's size is aligned, disagree among themselves. So that correction is unusually uncertain there, and the values that it's likeliest to spoil aren't given.", "The remaining notes are on the crystal's structure and ground state.", "At its size, the gap in r²SCAN is typically 20 to 40% too narrow, by our tests, and can be under half the real one."]}, "run_times": {"this_property": ["Our DFT code, r²SCAN single point, 5 runs: from 6 s (7 atoms, 100 k-points) to 38 s (57 atoms, 1 k-point, spin-polarised, charged cell) on 4 vCPUs, summing to 86 s.", "Our DFT code, HSE06 single point (7 atoms, 144 k-points): 15 s on 16 vCPUs (AMD EPYC).", "Our DFT code, r²SCAN single point with band energies (7 atoms, 216 k-points, bands at 4 k-points): 6 s on 4 vCPUs (AMD EPYC).", "Our DFT code, r²SCAN DFPT Γ-point phonons, permittivity and Born charges with their ground state (7 atoms, 216 k-points, further k-points of its own for the field's response): 26 s on 16 vCPUs (AMD EPYC).", "pydefect, finite-size charge corrections, 32 runs: 2 to 4 s each on 4 vCPUs, summing to 80 s.", "Its runs, timed or not, include those on the perfect crystal, and any on an element, but not those behind its hull of competing phases."]}}